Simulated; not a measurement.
{"formula": "BaFe2C2", "space_group": "I4/mmm", "property": "magnetic ordering temperature, exchange couplings and magnons", "method": {"name": "r²SCAN linear response, with a classical Monte Carlo", "program": "The DFT code and UppASD 6.0.2"}, "notes": ["The spins are turned slightly, with all the electrons free to relax, and the energy is mapped on E = −Σ J e·e over pairs of unit vectors, so a positive J favours parallel spins.", "The model leaves out anisotropy, which can hold a collinear order against a small gain.", "The Curie–Weiss temperature is much rougher than an ordering temperature, and can have the wrong sign where couplings compete.", "A coupling's neighbours are the number of such pairs that an atom of its first site has, on average.", "The remaining notes are on the crystal's structure and ground state.", "r²SCAN puts the magnetic metals Cr, Fe and Co too low in energy beside many of their compounds, so one that has been made can seem unstable, most of all where that element is among its competing phases.", "r²SCAN can give a metal moments that are too large, or that the real one lacks, and can choose the wrong order."], "caution": "Some of these results are doubtful; see the notes after them.", "values": {"neel_temperature_K": null, "mean_field_temperature_K": null, "curie_weiss_temperature_K": -770, "model_keeps_the_order": false, "magnon_bandwidth_meV": null, "mean_spins_with_what_they_induce_μB": {"Fe": 1.52}, "chief_couplings": [{"pair": "Fe–Fe", "distance_Å": 2.51, "neighbours": 4, "spins": "opposed", "J_meV": -68.5}, {"pair": "Fe–Fe", "distance_Å": 3.55, "neighbours": 4, "spins": "parallel", "J_meV": -28.4}, {"pair": "Fe–Fe", "distance_Å": 5.02, "neighbours": 4, "spins": "parallel", "J_meV": 10.1}, {"pair": "Fe–Fe", "distance_Å": 5.61, "neighbours": 10, "spins": "80% opposed", "J_meV": 4.9}, {"pair": "Fe–Fe", "distance_Å": 7.1, "neighbours": 4, "spins": "parallel", "J_meV": 9.5}, {"pair": "Fe–Fe", "distance_Å": 7.53, "neighbours": 12, "spins": "33% opposed", "J_meV": 1.4}]}, "structure": {"cell": {"a": 3.548, "c": 11.241}, "sites": [["Ba", "2a", 0, 0, 0], ["Fe", "4d", 0, 0.5, 0.25], ["C", "4e", 0, 0, 0.3182]], "relaxed_in": "r²SCAN", "starting_structure": "a calculated one, made by putting other elements into a structure from the Materials Project or the Crystallography Open Database and relaxing it with the learned potential PET-OMat"}, "ground_state": {"method": "r²SCAN", "program": "dft", "energy_above_hull_meV_per_atom": 161, "magnetic_order": "antiferromagnetic"}, "notes_on_the_results": {"notes": ["The state that began with all its spins parallel has moments of quite other sizes, and lies 55 meV per spin above this order in r²SCAN, which is far less than in the model. So its spins don't follow the model, and none of these values can be relied on.", "In this calculation it is a metal.", "All of one atom's couplings add up to: Fe +196 meV. In such a sum each counts as positive where it favours this order. The model fades them out between 12 and 24 Å, and each sum is of the faded ones, though the chief couplings are given whole. In the model, parallel spins lie 198 meV per spin above this order, with the structure held.", "Cooled in UppASD, the model ends in another collinear order, 15 meV per spin below this order. That gain is 12.9% of the cooled state's energy. In that state the Fe–Fe pairs at 2.51 Å that are opposed in this order have a mean cosine of 0.00, and the Fe–Fe pairs at 3.55 Å that are parallel in this order have a mean cosine of −1.00.", "In a classical Monte Carlo (UppASD) the cooled state orders at 507 K, against 873 K in mean field. Since that state isn't the collinear order that was calculated, neither of its temperatures is given as a value. Couplings from small turns may not hold so far from the calculated order, so they suggest only that turning some spins would lower it.", "The response is on a k-mesh of 980 points, with a smearing of 0.1 eV.", "A metal's distant couplings converge slowly. In our test on 142 metals of up to 16 atoms, by the force theorem, a k-mesh 1.5 times as fine, with the couplings faded out by 36 Å, changed the mean-field temperature by a median 1%. It changed those stiffnesses and magnon speeds that we would give as values by a median 3%, and one in ten by over 14%, and it reversed the order's stability against small turns in 9 of the metals."]}, "run_times": {"this_property": ["r²SCAN single point (10 atoms, 128 k-points, spin-polarised, light settings): 8 s on 4 vCPUs (AMD EPYC).", "r²SCAN single point with exchange couplings (10 atoms, 980 k-points, spin-polarised): 21 min on 4 vCPUs (Intel Xeon).", "UppASD, classical Heisenberg Monte Carlo temperature scan with the model's ground state (4 spins and 3,304 couplings per cell, supercells of some thousands of spins): 14 min on 4 vCPUs (AMD EPYC).", "Together these used 2.4 vCPU-hours."]}}